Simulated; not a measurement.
{"material": "amorphous Zr₅₄La₄₆ oxide", "nominal_atomic_percent": {"La": 16.61, "O": 63.9, "Zr": 19.49}, "how_its_cells_were_made": "The learned potential PET-MAD-S 1.6 cooled 6 melts of about 97 atoms (starting temperature 3900 to 4500 K) at 87 to 270 K/ps, with its pressure corrected to DFT's, to 45% of their starting temperature, and then to 300 K in a few ps. VASP, in r²SCAN+rVV10 without spin, then relaxed each glass's atoms and volume at 0 K. Springs kept the hot anions from pairing. So fast a quench leaves more disorder than a real glass has, and the composition may really crystallise or unmix.", "cell": "Number 2 of 6. One cell's values scatter about the glass's.", "atoms_in_the_cell": {"La": 16, "O": 62, "Zr": 19}, "structure": {"method": "A learned potential's quench, last relaxed in r²SCAN+rVV10 by our DFT code.", "cubic_cell_side_angstrom": 11.222, "positions_angstrom": {"La": [[3.6, 11.06, 9.92], [3.74, 10.87, 5.3], [10.09, 9.04, 2.52], [9.24, 2.24, 2.2], [7.86, 10.97, 10.6], [0.81, 7.31, 10.74], [1.76, 2.96, 4.74], [10.31, 10.4, 7.95], [3.17, 9.02, 1.72], [9.61, 3.27, 9.75], [4.2, 5.19, 2.31], [2.67, 8.06, 7.77], [5.43, 6.73, 9.95], [3.07, 3.87, 10.18], [5.25, 7.57, 5.16], [10.09, 7.57, 5.9]], "O": [[10.69, 2.6, 4.02], [8.18, 4.0, 0.41], [9.91, 9.25, 10.19], [3.38, 7.19, 3.16], [2.9, 8.64, 10.2], [11.01, 6.4, 1.52], [5.85, 0.14, 9.22], [2.39, 3.8, 6.96], [7.75, 11.02, 7.61], [4.26, 3.41, 4.9], [6.36, 3.66, 2.72], [0.11, 2.81, 6.71], [7.6, 6.97, 0.17], [8.89, 9.35, 4.61], [8.43, 2.71, 7.54], [3.44, 6.23, 5.96], [7.87, 3.37, 4.98], [8.5, 5.94, 5.52], [1.92, 0.6, 0.4], [9.22, 4.6, 2.77], [0.82, 3.3, 9.18], [2.29, 2.98, 2.29], [6.92, 8.86, 9.65], [7.59, 9.71, 1.46], [4.94, 7.5, 0.93], [1.7, 5.14, 3.62], [5.18, 7.8, 7.73], [6.09, 6.39, 3.21], [3.38, 1.95, 8.81], [9.9, 6.19, 10.31], [0.71, 6.07, 6.02], [2.66, 10.97, 3.09], [7.16, 2.32, 9.91], [2.21, 5.41, 0.66], [10.78, 3.51, 0.78], [4.88, 1.18, 3.29], [6.07, 5.38, 5.79], [1.09, 0.13, 9.02], [6.0, 1.14, 6.05], [4.39, 2.23, 0.38], [0.46, 8.77, 7.33], [9.62, 0.52, 5.92], [5.18, 4.73, 0.14], [5.57, 9.25, 3.14], [4.0, 10.19, 7.71], [10.14, 0.1, 1.45], [7.44, 6.0, 8.67], [5.97, 3.52, 7.51], [8.86, 8.42, 7.69], [9.81, 4.91, 7.69], [2.14, 1.05, 6.1], [4.61, 10.82, 1.02], [7.15, 1.25, 1.15], [0.73, 9.28, 0.91], [3.01, 8.69, 5.4], [0.36, 8.1, 4.02], [7.47, 0.73, 3.81], [9.87, 0.87, 10.01], [8.48, 7.05, 2.6], [6.17, 9.63, 5.88], [4.14, 5.24, 8.68], [1.46, 6.12, 8.87]], "Zr": [[3.22, 1.24, 1.84], [9.66, 2.45, 5.76], [9.1, 5.75, 0.99], [6.2, 11.03, 2.34], [0.82, 4.64, 1.86], [7.68, 4.8, 7.1], [1.94, 7.0, 4.59], [5.97, 2.47, 4.46], [5.99, 9.64, 7.93], [7.82, 10.78, 5.45], [0.61, 4.85, 7.62], [6.66, 7.89, 1.85], [7.68, 5.23, 3.85], [4.3, 4.6, 6.76], [8.62, 7.61, 9.48], [6.32, 3.05, 0.4], [0.14, 11.0, 11.14], [6.65, 1.68, 7.99], [1.65, 1.79, 7.92]]}}, "density": {"method": "The volume that VASP's r²SCAN+rVV10 gave after the learned potential's quench.", "known_error": "It was 4% from the measured density (root mean square) in 45 oxide glasses and dense films.", "g_per_cm3": 5.81}, "thermal_conductivity": {"method": "Calculated by the harmonic theory of Allen and Feldman, in r²SCAN+rVV10 without spin, by our plane-wave PAW DFT code. That relaxed the cell's atoms again at its volume, to 0.003 eV/Å, and found its force constants by perturbation theory, at 500 eV and Γ. They were interpolated to 4×4×4 wavevectors, with the long-ranged forces of the Born charges. A mode's diffusivity sums its couplings to the others by the heat flux, and we gave that sum's delta function a Gaussian's standard deviation of 0.99 meV, which is four spacings of the lower half of the modes. The modes have Bose–Einstein statistics, and the structure is frozen at every temperature. Anharmonicity, the long free paths of sound waves, any electrons' heat and a film's interfaces are left out.", "known_error": "It usually reads low, and it failed its check on films. For about 55 bulk oxide glasses at room temperature, it gave a median 0.8 of the measured value, and 0.65 to 1.1 for eight in ten. About a quarter of those were measured as diffusivities, which we multiplied by our own heat capacities. For 19 oxide and nitride films the median was 0.8 too, but that range was 0.5 to 1.6, and it predicted the changes between one laboratory's films no better than assuming none. In–Zn and In–Ga–Zn oxides read 0.45 to 0.75, and no oxide of Hf or Zr could be checked. Other temperatures are nearly unchecked, and the cold values can be much lower still, as Si₃N₄'s was at 100 K.", "at_300_k_w_per_m_k": 0.843, "along_x_y_and_z_at_300_k_w_per_m_k": [0.837, 0.852, 0.841], "by_temperature_w_per_m_k": {"100 K": 0.44, "150 K": 0.603, "200 K": 0.716, "250 K": 0.792, "300 K": 0.843, "400 K": 0.905, "500 K": 0.937, "600 K": 0.957}}, "dielectric_response": {"method": "Perturbation theory in r²SCAN+rVV10 by our DFT code, on a shifted 2×2×2 mesh, with the ions' part from the harmonic modes at Γ. One soft mode can dominate that part in a cell.", "known_error": "These weren't themselves checked against measurements. In 356 oxide cells both constants were a median 2% above those of a method in VASP, whose static constant erred by about 25% against measured oxides. That one was 1.6 to 1.8 times too high for five of nine films with much La or Zr, and only 0.4 to 0.6 of the four highest measured constants, those of Nb₂O₅, SrTa₂O₆, LaLuO₃ and a bismuth borate.", "electronic_dielectric_constant": 4.41, "static_dielectric_constant": 24.3, "mean_born_charges_e": {"La": 4.21, "O": -2.62, "Zr": 5.01}}, "notes_on_the_results": {"remarks": ["1 of the 6 melts showed Bragg peaks at first, and ended amorphous only when cooled again, faster."]}, "run_times": ["r²SCAN+rVV10 relaxation, perturbation theory with a field and Allen–Feldman sums in our DFT code (97 atoms): 594 s on 16 vCPUs (AMD EPYC)."]}